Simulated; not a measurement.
{"formula": "Zr3Ru2Ga4", "space_group": "C2/m", "property": "relaxed structure and formation energy", "method": {"name": "r²SCAN", "program": "dft", "known_error": "On alloys and other crystals with few anions or none in our tests, it missed measured formation enthalpies by 0.05 eV per atom and volumes by 1.5% on average. Its competing phases and elements may have used any of our builds. Put on one zero, their energies agreed within 0.13 meV per atom in nine of ten, but about one magnetic run in fifty ended in another state."}, "notes": ["A learned potential took the relaxation's first steps, and DFT finished it. No distortion of lower symmetry was looked for, except any that an order of spins or orbitals brings, so the crystal may be unstable against one.", "The hull is built from a list of measured and predicted phases of these elements, in the same method. Most of those were relaxed by a learned potential and then loosely by DFT, which in a few left the potential's cell as it was.", "In our tests the cohesive energies of 22 transition metals missed by 0.4 eV per atom on average, and a compound carries its elements' errors in proportion.", "The states at the Fermi level are averaged over about 0.1 eV.", "A label such as Zr1 counts that element's sites, in the structure's order.", "The formation energy is relative to ω-Zr (lower in r²SCAN than its usual form), hcp Ru and α-Ga.", "Our list of phases has no other structure of this formula, so none was compared."], "values": {"formation_energy_eV_per_atom": -0.595, "energy_above_hull_meV_per_atom": 91, "cohesive_energy_eV_per_atom": 5.15, "band_gap_eV": 0.0, "states_at_fermi_level_per_eV_per_atom": 0.65, "unenhanced_sommerfeld_coefficient_mJ_per_K2_per_mol_of_atoms": 1.54, "density_g_per_cm3": 7.96, "volume_Å3_per_atom": 17.48, "magnetic_order": "none", "dimensions_of_bonding": 3, "is_polar": false, "nearest_neighbours_Å": {"Ru–Ga": 2.45, "Zr–Ru": 2.79, "Zr–Ga": 2.85}, "neighbours": {"Zr1": "8 Ga (6 at 2.92 and 2 at 3.18 Å), 4 Ru at 3.38 Å and 2 Zr at 3.50 Å", "Zr2": "4 Ru (1 at 2.79, 2 at 2.83 and 1 at 3.24 Å), 8 Ga at 2.85 to 3.18 Å and 2 Zr at 3.24 and 3.50 Å", "Ru": "4 Ga (2 at 2.45, 1 at 2.46 and 1 at 2.59 Å), 6 Zr (3 at 2.79 to 2.83 and 3 at 3.24 to 3.38 Å) and 2 Ru at 3.08 Å", "Ga1": "3 Ru (2 at 2.45 and 1 at 2.59 Å), 1 Ga at 2.65 Å and 6 Zr at 2.92 to 3.18 Å", "Ga2": "1 Ru at 2.46 Å, 2 Ga at 2.56 Å and 6 Zr at 2.85 to 3.18 Å"}, "lowest_mixture_of_other_formulas": [{"formula": "ZrRuGa", "space_group": "P-62m", "share_of_atoms": 0.667, "formation_energy_eV_per_atom": -0.709, "structure_is_by_analogy": true}, {"formula": "ZrGa2", "space_group": "Imma", "share_of_atoms": 0.333, "formation_energy_eV_per_atom": -0.642, "structure_is_from": "our own calculations"}], "energy_above_that_mixture_meV_per_atom": 91}, "structure": {"cell": {"a": 10.262, "b": 4.183, "c": 7.999, "beta": 113.55}, "sites": [["Zr", "2a", 0, 0, 0], ["Zr", "4i", 0.3528, 0, 0.319], ["Ru", "4i", 0.3224, 0, 0.6501], ["Ga", "4i", 0.07, 0, 0.3919], ["Ga", "4i", 0.2872, 0, 0.9374]], "relaxed_in": "r²SCAN", "before_relaxation": {"source": "a calculated one from the Alexandria database", "space_group": "C2/m", "cell": {"a": 10.292, "b": 4.233, "c": 8.066, "beta": 114.33}, "sites": [["Zr", "2a", 0, 0, 0], ["Zr", "4i", 0.3512, 0, 0.3199], ["Ru", "4i", 0.3239, 0, 0.651], ["Ga", "4i", 0.0671, 0, 0.3893], ["Ga", "4i", 0.2891, 0, 0.9389]]}}, "notes_on_the_results": {"notes": ["The ZrGa₂ in the mixture lies 26 meV per atom below a measured form, which is in space group Cmmm (COD 1522709).", "No lower state came from starting with parallel or opposed spins."]}, "run_times": {"relaxation_and_ground_state": ["The learned potential PET-MAD, first guess at the structure, which DFT may not use (9 atoms): 10 s on 4 vCPUs (AMD EPYC).", "r²SCAN single point, 4 runs (9 atoms): from 8 s to 14 s (both of those: 240 k-points, light settings) on 4 vCPUs (AMD EPYC), summing to 45 s.", "r²SCAN single point, 8 runs: from 7 s (9 atoms, 240 k-points, spin-polarised, light settings) to 23 s (18 atoms, 120 k-points, spin-polarised, light settings) on 16 vCPUs (AMD EPYC), summing to 1.8 min.", "r²SCAN relaxation (9 atoms, 240 k-points, 6 steps): 13 s on 16 vCPUs (AMD EPYC).", "r²SCAN single point with band energies (9 atoms, 288 k-points, bands at 424 k-points): 14 s on 16 vCPUs (AMD EPYC).", "Together these used 39 vCPU-minutes."]}}